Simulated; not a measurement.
{"material": "amorphous SiO₂/largely crystalline HfO₂ with an oxide layer of 75% Nb and 25% Al", "family": "dipole layers between amorphous silica and largely crystalline hafnia", "design": {"dopant": "Nb", "codopant": "Al", "share": 25}, "added_cations_1e14_per_cm2": {"Al": 1.81, "Nb": 5.44}, "method": "Learned potentials made this structure. NEP89 quenched the two films, and PET-MAD relaxed them, and then, with every mass set to 25 u, melted the middle of the stack at 5000 K, held it at 3200 K for 4.5 ps, cooled it to 1400 K in 9 ps and then to 100 K, and relaxed it. r²SCAN at 500 eV (PAW, Γ point, dipole correction) then relaxed it for up to 12 steps, towards 0.12 eV/Å. Atoms tagged 0 stayed where the potentials put them, and those tagged 2 moved as one body. The undoped stacks' and crystalline oxides' values were calculated beforehand in the DFT code, with the same PAW files. A threshold shift is the vacuum step of a blank, which is the same stack with a layer of HfO₂, less this stack's.", "check_against_measurements": "This method missed its check: for six elements, differences between mean shifts were 0.32 V off, where 0.25 was allowed and predicting no change gives 0.44. That supports a large change's direction, and not its size. The other quantities are unchecked. Measured with Al alone, in other stacks: +40 mV for each 10¹⁴/cm² (Suarez-Segovia et al., IEEE Electron Device Letters), and +0.12 V for 0.56 nm of its oxide (Zheng et al., IEEE Transactions on Electron Devices, 2022). No measured shift was compared for Nb.", "limits": "There is no silicon channel, gate metal or fixed charge, and the layer was put at the interface by hand. The potentials have no explicit long-range electrostatics. PET-MAD's energies favour large dipoles more than r²SCAN's do, so it probably exaggerates differences between layers. The slab's free faces can set its gap. The melt's height is fixed by an assumed volume for each oxide, which the added thickness mostly repeats.", "note": "This is one small glass. Its step scatters from glass to glass by 0.6 to 1.2 V, depending on the layer, so only the mean of many is a prediction. A state's shares are as the DFT code divides it among the atoms, and another division would give other shares.", "zero_of_the_shifts": "The blank only adds HfO₂ to HfO₂, which should shift nothing, yet its vacuum step lies 0.26 ± 0.05 V from that of the stack with no layer, for an unknown cause. So the zero of these shifts is unsure by about that much, and those from the blank were mostly more negative than the measured ones. This layer's mean shift is negative from the blank and positive from the stack with no layer, so the calculation doesn't show which way it moves a threshold.", "threshold_shift_of_all_cells_V": {"mean": -0.023, "standard_error": 0.067, "cells": 127, "mean_from_the_stack_with_no_layer": 0.238}, "r2SCAN": {"vacuum_step_hafnia_less_silica_eV": 0.482, "slab_gap_eV": 3.046, "highest_filled_state_shares": {"Si": 0.0, "O": 0.95, "Hf": 0.05, "Al": 0.0, "Nb": 0.0}, "lowest_empty_state_shares": {"Si": 0.0, "O": 0.31, "Hf": 0.03, "Al": 0.0, "Nb": 0.65}, "threshold_shift_V": -0.878, "largest_force_left_eV_per_angstrom": 0.101, "dopants": {"Al": {"effective_coordination_number": 3.94, "oxygen_bond_angstrom": 1.77, "share_of_its_oxygens_on_Si": 0.0, "share_of_its_oxygens_on_Hf": 0.75}, "Nb": {"effective_coordination_number": 4.47, "oxygen_bond_angstrom": 1.909, "share_of_its_oxygens_on_Si": 0.17, "share_of_its_oxygens_on_Hf": 0.58}}, "Si_O_Si_bridges": 44, "oxygens_on_one_Si": 8, "O_O_bonds": 0}, "structure_from_the_learned_potentials": {"cell_angstrom": [10.5, 10.5, 31.0], "elements": "Si O O Si Si Si Si O O Si Si O Si O O O O O O Si O O Si O O O O Si O Si O Si O O O O O O Si O O O Si O Si O Si Si O Si O Si Si O O Si O O O O O O O Si O Si O O O O O O O O O O Hf O O O O O O Hf Hf O Hf Hf Hf Hf O Hf O O Hf Hf Hf O O O O O O Hf Hf O O O O O O O Hf O O Hf O O O O O Hf O Hf O O O O O O O Hf O Hf O Hf Hf O O O Hf O Hf Hf O O O O O O O O Al O O Nb O O O O Nb Nb Nb Nb O Al O O Nb O", "tags": "11100111110010101000110110011010100010101011100001110010100110110111010111121121121111111211121121112122112111212211122121112212122112112111221111111111111111111111111111", "positions_angstrom": [[1.102, 0.816, 13.51], [4.57, 4.558, 10.817], [4.329, 8.847, 14.619], [3.596, 3.694, 6.876], [5.059, 10.08, 8.696], [8.932, 3.667, 12.122], [2.047, 5.753, 13.027], [8.77, 9.912, 12.284], [0.036, 1.198, 14.649], [1.802, 8.633, 12.706], [6.963, 6.134, 8.464], [6.933, 4.547, 8.754], [10.127, 10.079, 11.43], [4.485, 0.013, 5.486], [9.076, 4.936, 13.071], [4.47, 0.942, 8.0], [2.325, 1.888, 13.381], [0.477, 1.61, 8.143], [4.698, 9.013, 7.548], [1.615, 8.083, 7.335], [4.199, 5.212, 15.708], [10.269, 5.799, 9.623], [4.222, 6.594, 6.829], [10.275, 3.58, 11.254], [7.726, 3.672, 11.062], [10.227, 4.294, 7.485], [6.672, 10.283, 8.863], [4.493, 9.606, 11.624], [4.283, 3.246, 12.974], [5.058, 1.201, 6.483], [8.775, 2.376, 13.089], [3.952, 9.093, 6.085], [9.851, 10.415, 9.905], [4.401, 7.62, 5.548], [2.312, 8.982, 6.126], [0.42, 6.954, 7.263], [1.574, 7.226, 13.446], [8.428, 6.353, 7.761], [4.335, 3.255, 9.91], [5.656, 6.439, 7.572], [0.627, 8.8, 11.595], [4.059, 3.789, 8.424], [3.574, 1.966, 12.298], [3.306, 2.263, 10.732], [7.147, 3.214, 9.635], [4.502, 2.638, 6.032], [7.608, 0.792, 7.964], [0.862, 3.185, 7.96], [8.03, 2.126, 8.835], [6.602, 7.504, 11.305], [0.438, 0.844, 12.046], [0.623, 4.691, 10.461], [9.959, 5.845, 8.002], [2.048, 3.235, 6.86], [6.991, 7.146, 9.773], [10.395, 0.1, 8.397], [5.29, 6.693, 11.656], [1.39, 3.783, 9.387], [3.802, 5.15, 6.228], [4.273, 9.839, 10.052], [4.318, 0.513, 12.464], [8.996, 0.065, 7.535], [6.57, 1.866, 20.716], [4.955, 5.212, 12.245], [0.916, 9.347, 8.136], [9.194, 2.107, 14.606], [5.745, 2.456, 9.911], [6.042, 9.044, 11.724], [6.688, 1.162, 6.648], [1.612, 5.405, 11.522], [2.917, 7.122, 7.744], [7.805, 7.375, 12.397], [4.685, 7.614, 19.663], [9.532, 2.054, 20.447], [3.835, 7.975, 16.976], [6.724, 0.27, 25.514], [4.992, 7.098, 15.63], [2.217, 3.123, 16.077], [8.654, 6.047, 23.874], [1.496, 1.192, 18.452], [6.554, 2.105, 18.092], [9.918, 4.006, 23.133], [3.389, 5.209, 20.526], [10.292, 0.528, 19.466], [9.688, 8.145, 16.617], [7.16, 9.112, 19.02], [2.865, 8.219, 20.57], [5.34, 6.135, 20.865], [0.098, 2.403, 22.055], [5.252, 5.847, 24.384], [10.342, 5.855, 20.454], [5.599, 2.409, 22.553], [7.143, 6.362, 19.757], [3.564, 9.438, 24.342], [5.226, 8.972, 18.305], [10.302, 5.96, 22.521], [7.59, 7.625, 23.168], [6.667, 8.452, 21.531], [5.691, 4.554, 18.492], [9.562, 3.39, 15.573], [6.636, 4.848, 25.358], [3.658, 5.638, 13.185], [0.356, 7.548, 23.638], [5.484, 9.889, 24.324], [0.346, 4.871, 15.83], [9.101, 7.544, 21.754], [7.398, 2.713, 23.424], [6.248, 6.076, 22.646], [9.92, 9.104, 18.467], [3.446, 10.046, 21.482], [1.976, 2.51, 23.259], [1.034, 8.41, 21.171], [2.728, 0.582, 23.086], [6.05, 7.918, 24.494], [5.745, 4.085, 20.97], [8.655, 7.914, 19.758], [3.952, 2.266, 21.159], [6.369, 0.302, 22.707], [4.61, 4.134, 23.361], [1.262, 0.794, 21.059], [3.497, 6.578, 24.886], [2.847, 4.096, 22.239], [9.557, 6.344, 15.416], [7.729, 5.918, 14.144], [8.532, 9.304, 23.785], [9.876, 0.838, 23.229], [8.784, 6.877, 17.933], [8.889, 2.434, 25.463], [2.912, 9.488, 18.827], [1.825, 5.673, 22.851], [4.444, 1.324, 23.91], [1.426, 5.215, 19.537], [7.919, 1.622, 15.466], [8.166, 0.963, 24.344], [0.88, 4.862, 17.672], [10.206, 9.292, 22.541], [8.29, 4.09, 24.559], [5.708, 10.144, 16.658], [8.968, 9.92, 20.757], [8.4, 4.177, 17.896], [2.447, 7.706, 23.642], [1.443, 9.637, 23.39], [6.828, 10.285, 20.728], [3.045, 0.822, 19.881], [2.034, 7.07, 19.004], [6.958, 5.337, 15.921], [1.08, 8.017, 16.46], [6.16, 7.308, 17.268], [1.361, 3.622, 20.882], [6.671, 7.661, 14.562], [6.208, 4.966, 13.247], [3.786, 7.348, 22.15], [2.269, 8.204, 17.684], [3.096, 0.459, 16.166], [1.67, 9.834, 13.786], [7.629, 9.192, 13.654], [6.441, 10.485, 14.035], [8.847, 9.165, 15.069], [1.595, 4.736, 14.211], [3.27, 8.644, 12.034], [8.117, 2.446, 17.204], [3.638, 3.658, 14.888], [5.413, 2.9, 19.486], [4.696, 0.052, 15.242], [4.724, 2.286, 15.344], [2.578, 1.801, 17.19], [5.114, 0.112, 19.557], [9.311, 1.289, 17.852], [7.151, 5.68, 17.851], [3.773, 2.301, 18.5]]}, "structure_after_r2SCAN": {"cell_angstrom": [10.5, 10.5, 31.0], "elements": "Si O O Si Si Si Si O O Si Si O Si O O O O O O Si O O Si O O O O Si O Si O Si O O O O O O Si O O O Si O Si O Si Si O Si O Si Si O O Si O O O O O O O Si O Si O O O O O O O O O O Hf O O O O O O Hf Hf O Hf Hf Hf Hf O Hf O O Hf Hf Hf O O O O O O Hf Hf O O O O O O O Hf O O Hf O O O O O Hf O Hf O O O O O O O Hf O Hf O Hf Hf O O O Hf O Hf Hf O O O O O O O O Al O O Nb O O O O Nb Nb Nb Nb O Al O O Nb O", "tags": "11100111110010101000110110011010100010101011100001110010100110110111010111121121121111111211121121112122112111212211122121112212122112112111221111111111111111111111111111", "positions_angstrom": [[1.059, 0.753, 13.524], [4.518, 4.52, 10.852], [4.238, 8.67, 14.749], [3.596, 3.694, 6.876], [5.059, 10.08, 8.696], [8.885, 3.618, 12.133], [2.007, 5.696, 13.072], [8.732, 9.853, 12.322], [-0.014, 1.116, 14.659], [1.769, 8.578, 12.709], [6.963, 6.134, 8.464], [6.933, 4.547, 8.754], [10.078, 10.033, 11.445], [4.485, 0.013, 5.486], [9.016, 4.888, 13.078], [4.47, 0.942, 8.0], [2.284, 1.828, 13.4], [0.477, 1.61, 8.143], [4.698, 9.013, 7.548], [1.615, 8.083, 7.335], [4.091, 5.024, 15.738], [10.262, 5.783, 9.624], [4.222, 6.594, 6.829], [10.207, 3.539, 11.221], [7.672, 3.634, 11.077], [10.227, 4.294, 7.485], [6.672, 10.283, 8.863], [4.46, 9.57, 11.612], [4.221, 3.196, 13.03], [5.058, 1.201, 6.483], [8.737, 2.324, 13.1], [3.952, 9.093, 6.085], [9.847, 10.391, 9.907], [4.401, 7.62, 5.548], [2.312, 8.982, 6.126], [0.42, 6.954, 7.263], [1.515, 7.177, 13.452], [8.428, 6.353, 7.761], [4.305, 3.239, 9.919], [5.656, 6.439, 7.572], [0.594, 8.763, 11.598], [4.059, 3.789, 8.424], [3.538, 1.927, 12.312], [3.281, 2.241, 10.741], [7.125, 3.206, 9.634], [4.502, 2.638, 6.032], [7.608, 0.792, 7.964], [0.862, 3.185, 7.96], [8.03, 2.126, 8.835], [6.588, 7.476, 11.319], [0.404, 0.794, 12.058], [0.587, 4.656, 10.474], [9.959, 5.845, 8.002], [2.048, 3.235, 6.86], [6.994, 7.132, 9.781], [10.395, 0.1, 8.397], [5.278, 6.655, 11.632], [1.39, 3.783, 9.387], [3.802, 5.15, 6.228], [4.26, 9.798, 10.034], [4.284, 0.478, 12.43], [8.996, 0.065, 7.535], [6.306, 1.648, 20.862], [4.91, 5.202, 12.268], [0.916, 9.347, 8.136], [9.144, 2.032, 14.621], [5.719, 2.45, 9.889], [6.005, 9.009, 11.726], [6.688, 1.162, 6.648], [1.559, 5.326, 11.57], [2.917, 7.122, 7.744], [7.763, 7.339, 12.439], [4.39, 7.398, 19.772], [9.234, 1.808, 20.544], [3.703, 7.705, 17.062], [6.378, 0.065, 25.617], [4.961, 6.891, 15.711], [2.103, 2.941, 16.128], [8.308, 5.841, 23.977], [1.345, 1.041, 18.569], [6.524, 1.846, 18.23], [9.572, 3.801, 23.236], [3.08, 5.014, 20.643], [10.102, 0.349, 19.577], [9.547, 7.986, 16.695], [6.947, 8.826, 19.207], [2.54, 8.036, 20.658], [5.048, 5.938, 20.964], [-0.228, 2.202, 22.176], [4.906, 5.641, 24.486], [10.035, 5.765, 20.501], [5.249, 2.192, 22.666], [6.935, 6.161, 19.828], [3.219, 9.233, 24.445], [5.035, 8.731, 18.437], [9.956, 5.754, 22.628], [7.245, 7.419, 23.271], [6.238, 8.268, 21.718], [5.595, 4.283, 18.49], [9.509, 3.311, 15.568], [6.29, 4.643, 25.461], [3.618, 5.657, 13.179], [0.01, 7.342, 23.741], [5.138, 9.684, 24.426], [0.279, 4.778, 15.882], [8.752, 7.339, 21.873], [7.052, 2.508, 23.527], [5.909, 5.859, 22.747], [9.722, 8.962, 18.516], [3.126, 9.832, 21.578], [1.63, 2.304, 23.362], [0.665, 8.276, 21.186], [2.382, 0.376, 23.189], [5.704, 7.712, 24.597], [5.457, 3.892, 20.992], [8.57, 7.677, 19.835], [3.63, 2.061, 21.296], [6.024, 0.097, 22.81], [4.264, 3.928, 23.464], [1.017, 0.657, 21.155], [3.152, 6.373, 24.989], [2.508, 3.894, 22.346], [9.423, 6.202, 15.475], [7.667, 5.84, 14.201], [8.187, 9.099, 23.888], [9.531, 0.633, 23.332], [8.653, 6.689, 17.996], [8.543, 2.228, 25.566], [2.695, 9.272, 18.892], [1.479, 5.467, 22.954], [4.099, 1.119, 24.013], [1.137, 5.038, 19.635], [7.884, 1.495, 15.475], [7.82, 0.757, 24.447], [0.721, 4.652, 17.746], [9.859, 9.09, 22.666], [7.945, 3.884, 24.662], [5.581, 9.947, 16.818], [8.734, 9.692, 20.848], [8.255, 4.016, 17.856], [2.102, 7.5, 23.744], [1.097, 9.431, 23.493], [6.587, 10.035, 20.87], [2.851, 0.622, 19.983], [1.774, 6.874, 19.085], [6.76, 5.328, 15.943], [0.93, 7.74, 16.54], [6.03, 7.145, 17.397], [0.984, 3.482, 21.005], [6.592, 7.575, 14.583], [6.157, 4.923, 13.254], [3.414, 7.15, 22.243], [2.137, 7.955, 17.748], [2.978, 0.29, 16.278], [1.649, 9.779, 13.795], [7.565, 9.112, 13.708], [6.314, 10.331, 14.138], [8.769, 9.046, 15.126], [1.56, 4.679, 14.261], [3.24, 8.609, 12.037], [8.023, 2.256, 17.25], [3.54, 3.459, 14.955], [5.285, 2.657, 19.545], [4.594, -0.141, 15.387], [4.633, 2.094, 15.402], [2.42, 1.628, 17.281], [4.895, -0.118, 19.688], [9.299, 1.187, 17.883], [6.997, 5.504, 17.956], [3.649, 2.087, 18.578]]}, "run_times": ["melt and quench of 2 cells with the learned potential PET-MAD, 64 runs (170 atoms): 2,141 to 6,332 s each on 4 vCPUs (AMD EPYC, Intel Xeon).", "r²SCAN relaxation, 128 runs (170 atoms): 119 to 1,205 s each on 16 vCPUs (AMD EPYC, Intel Xeon).", "HSE06 single point, 4 runs (170 atoms): 407 to 812 s each on 16 vCPUs (AMD EPYC)."]}